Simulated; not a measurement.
{"fragment": "CH3CH(CH3)NCH", "formula": "C4H8N", "face": "Ni(111)", "about": "Part of a network of reactions for the thermal atomic layer deposition of Ni on itself. The slab was cut from the crystal at rev-vdW-DF2's lattice (a = 3.497 Å), and is 6.1 Å thick, with its lowest 50% of atoms held. It's a magnet in rev-vdW-DF2, with up to 0.7 μB on an atom, and the learned potentials that proposed its structures take no spin. In rev-vdW-DF2's tests of this slab with Cl, CO and an adatom, a finer k-mesh than the energies' moved an energy of adsorption by up to 0.01 eV (0.8%), a wider cell (where the site was the same) by 0.007 eV (0.4%), and more held layers by 0.01 eV (0.6%), where the percentages are of those energies' mean size. r²SCAN+rVV10 makes the clean slab a stronger magnet than rev-vdW-DF2 does (0.81 μB an atom against 0.65), and can stand apart on it: counted from CH₄ and H₂, it puts a C atom 0.48 eV higher, against at most 0.13 on the pure metals without spin.", "method": "Plane-wave PAW DFT. rev-vdW-DF2 made the structures and vibrations, from starts that learned potentials proposed, and r²SCAN+rVV10, optB88-vdW and RPBE are single points on those structures. optB88-vdW is close kin to rev-vdW-DF2, so their agreement shows little, and RPBE has no dispersion, so it binds large fragments too weakly. A star marks what is adsorbed. Each fragment is alone in its cell on a clean face, where a film that grows is crowded and rough. Energies are electronic, with no zero-point energy unless they say so. The slab is Ni64, with its lowest 32 atoms held, in a cell of 0.85 nm² by 25 Å, with a dipole correction. Its k-mesh is 2×2 shifted for structures and 3×3 shifted for energies, which are extrapolated from a Gaussian smearing of 0.2 eV. Each energy had a search for lower electronic states. rev-vdW-DF2's also tested for a magnet, and the other methods have spin only where it found one. Free molecules and solids were relaxed in rev-vdW-DF2 too, in cells and meshes of their own, and each method has one cutoff for them and the slab. Atoms count as bonded within 1.22 times the sum of their covalent radii plus 0.1 Å, and hollows of different stacking aren't told apart. Wavenumbers are with the slab held still, so by the reduced mass the stretch of a bond to one of its atoms is too low, by up to about half where that atom is much the lighter.", "search": "The learned potential PET-MAD relaxed 112 starts, which were made by docking it at random sites. It then tried 96 changes to the lowest. Another learned potential relaxed 144 more starts. DFT relaxed 5 of the proposed structures.", "known_errors": ["Against 9 binding energies of H, O and small molecules on Ru, Rh and Ir, derived from measurements, the mean absolute error was 0.33 eV (29% of the mean size) in rev-vdW-DF2, 0.49 (43%) in r²SCAN+rVV10, 0.33 (29%) in optB88-vdW and 0.29 (25%) in RPBE. In rev-vdW-DF2, all of them were too strong. RPBE's error is mostly that of NH₃ and two alkanes, which it binds too weakly or not at all. In rev-vdW-DF2, 7 differences between them of over 0.2 eV (0.61 on average) were 25% off, and 100% had the right sign. So rev-vdW-DF2 missed our pass mark (0.2 eV and 25%, with differences under 50% off and 85% right in sign). Trends between faces are barely tested. No measured case had a halogen, a precursor or a large ligand, or was on Mo or a compound.", "A random 75 early fragments were searched again, about three times as hard and from another seed. In rev-vdW-DF2 that found a state over 0.1 eV lower (3% of a mean formation energy) in 6 of them, by at most 0.8 eV. The larger ones among them had had about 50 to 65 starts on PET-MAD, where later ones have 112."], "first_starts_that_became_something_else_on_PET-MAD": {"CH3CH(CH3)NC* + H*": 9}, "formation_energy_eV": {"reaction": "4 CH4(g) + NH3(g) → CH3CH(CH3)NCH* + 5.5 H2(g)", "rev-vdW-DF2": 2.76, "r²SCAN+rVV10": 3.14, "optB88-vdW": 2.72, "RPBE": 4.59, "range": "1.87 eV, 57% of their mean size (0.42 eV without RPBE)", "signs": "agree"}, "in_rev-vdW-DF2": {"bonded": "C to 2 Ni; N to 2 Ni", "bonds_to_the_slab_Å": {"C1–Ni(s)": [1.86, 2.02], "N3–Ni(s)": [1.92, 2.0]}, "own_bonds_Å": {"C1–N3": 1.35, "N3–C4": 1.49, "C4–C6": 1.53, "C4–C10": 1.52}, "bader_charge_e": -0.4, "bader_charges_e": {"C1": 0.21, "N3": -1.07, "C4": 0.32, "C6": 0.03, "C10": 0.02}, "work_function_eV": {"clean": 5.33, "with_it": 4.24}, "d_band_centre_of_the_bonded_atoms_when_clean_eV": -1.46, "moment_of_the_cell_μB": {"clean": 41.45, "with_it": 40.19}, "largest_move_of_a_slab_atom_Å": 0.11, "wavenumbers_cm-1": "60 72 90 167 200 224 235 264 293 385 485 521 641 755 787 891 907 928 1075 1109 1140 1163 1222 1300 1346 1355 1367 1428 1430 1442 1451 2897 2933 2940 2971 3000 3007 3014 3019", "poses_and_their_eV_above_it_on_the_structures_mesh": [["C to 2 Ni; N to 2 Ni", 0.0], ["C to 2 Ni; N to 2 Ni", 0.02], ["C to 3 Ni; N to 3 Ni", 0.05]], "structure_Å": "C1 0.00 0.00 1.52; H2 -0.60 0.22 2.41; N3 1.34 0.06 1.59; C4 2.10 0.39 2.84; H5 3.12 0.61 2.49; C6 2.13 -0.86 3.72; H7 2.56 -1.71 3.18; H8 2.75 -0.66 4.61; H9 1.12 -1.13 4.06; C10 1.53 1.62 3.54; H11 2.19 1.89 4.37; H12 1.48 2.47 2.84; H13 0.53 1.43 3.95; Ni(s) -0.56 -0.98 0.04; Ni(s) 0.74 1.25 0.11; Ni(s) 1.99 -0.96 0.10"}, "run_times": ["a search for a fragment's poses with the learned potential PET-MAD (77 atoms): 997 s on 16 vCPUs (Intel Xeon).", "relaxations with a learned potential, and not DFT (77 atoms): 26 s on one shared H100.", "rev-vdW-DF2 relaxation of a slab, 6 runs (64 to 77 atoms): 78 to 1,116 s each on 16 vCPUs (AMD EPYC, Intel Xeon).", "rev-vdW-DF2 single point on a slab, with a search for lower electronic states, 3 runs (64 to 77 atoms): 123 to 295 s each on 16 vCPUs (AMD EPYC).", "r²SCAN+rVV10 single point on a slab, with a search for lower electronic states, 2 runs (64 to 77 atoms): 554 to 859 s each on 16 vCPUs (AMD EPYC).", "optB88-vdW single point on a slab, with a search for lower electronic states, 2 runs (64 to 77 atoms): 463 to 607 s each on 16 vCPUs (Intel Xeon).", "RPBE single point on a slab, with a search for lower electronic states, 2 runs (64 to 77 atoms): 187 to 323 s each on 16 vCPUs (AMD EPYC, Intel Xeon).", "rev-vdW-DF2 force constants of an adsorbate by finite differences in the DFT code, 3 runs (77 atoms): 484 to 732 s each on 16 vCPUs (AMD EPYC, Intel Xeon)."]}